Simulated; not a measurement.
{"formula": "SrLaPd2Sb2", "space_group": "P6_3/mmc", "property": "optical response and colour of a metal", "method": {"name": "r²SCAN+rVV10", "program": "dft", "known_error": "In our tests on 21 metals, its reflectance near 633 nm missed the measured one by 4 percentage points in the median, but by 19 to 28 in copper, TiN and AuAl₂, and in an earlier test by 38 in VN."}, "notes": ["The spectrum is that of independent particles, without local fields or spin–orbit coupling. The free electrons' damping isn't calculated, but taken as 0.1 eV. The transitions between bands are smeared by 0.1 eV, and their lifetimes, which would smooth peaks and dips, are left out.", "A reflectance is a flat surface's at normal incidence, and the colour is that of its mirror reflection in daylight. They and ε are means over polarisations. The film is free-standing and has that mean ε, and the sunlight is AM1.5G. The sphere is far smaller than the wavelength, and a value for a range is a mean over photon energy.", "r²SCAN+rVV10 misplaces the f levels of La, so the transitions from or to them are unreliable.", "The lowest plasmon is taken as the first energy at which ε₁ rises through zero with an ε₂ under 2, or under 5 if that zero is sharp. The strongest peak of energy loss can lie far higher. Over 8 eV ε₁ often grazes zero, so the plasmon can be many eV wide, and another zero could have counted. Its energy hasn't been tested against measurement."], "values": {"unscreened_plasma_energy_of_free_electrons_eV": 3.39, "least_unscreened_plasma_energy_over_polarisations_eV": 0.62, "polarisation_of_plasmon_and_onset": "across c", "lowest_plasmon_eV": 11.89, "interband_onset_eV": null, "reflectance_percent": {"450 nm": 39, "550 nm": 41, "633 nm": 43, "650 nm": 43}, "permittivity_at_633_nm": {"ε1": 5.1, "ε2": 14}, "interband_ε2": {"0.5 eV": 23, "0.75 eV": 15, "1 eV": 8.8, "1.25 eV": 13, "1.5 eV": 13, "2 eV": 13, "3 eV": 7.9, "5 eV": 7.4}, "colour_CIELAB": {"L*": 70, "a*": 0, "b*": 3, "C*": 3}, "sunlight_absorbed_by_an_opaque_piece_percent": 55, "daylight_through_a_10_nm_film_percent": 36, "width_of_hyperbolic_range_eV": 0.25, "absorption_of_a_small_sphere_in_water_um2_per_um3": {"400 to 700 nm": 19, "700 to 1350 nm": 7.8}, "mean_interband_ε2_from_800_to_2500_nm": 14}, "structure": {"cell": {"a": 4.558, "c": 17.401}, "sites": [["Sr", "2b", 0, 0, 0.25], ["La", "2a", 0, 0, 0], ["Pd", "4f", "1/3", "2/3", 0.123], ["Sb", "4f", "1/3", "2/3", 0.6187]], "relaxed_in": "r²SCAN+rVV10", "starting_structure": "a calculated one, made by putting other elements into a structure from the Materials Project or the Crystallography Open Database and relaxing it with the learned potential PET-OMat"}, "ground_state": {"method": "r²SCAN+rVV10", "program": "dft", "energy_above_hull_meV_per_atom": 8, "magnetic_order": "none"}, "notes_on_the_results": {"notes": ["The free electrons' plasma energy is 3.39 eV (4.1 across c and 0.6 along c). The plasmon is given for light polarised across c, where the crystal conducts best. That polarisation's ε₁ first rises through zero at 1.11 eV, but with an ε₂ of 13 that is too damped to count as a plasmon. The lowest zero that is sharp, or has little loss, is the plasmon at 11.89 eV.", "Up to 8 eV, the mean ε₂ of the transitions between bands has local peaks of 24 at 0.6 eV and 13 at 2.0 eV. For light polarised across c, the ε₂ of the transitions between bands is already over 1 at 0.3 eV, the lowest energy that is looked at, so no onset is given. A clear window, in which it stays under 1 just above the plasmon, is looked for only where the plasmon lies under 5 eV.", "At 633 nm, depending on the polarisation, it reflects 40% across c and 49% along c, a contrast of 9 points.", "The absorption of a small sphere of it in water has no strong, clear peak between 0.5 and 5 eV, but rises to 54 μm² per μm³ by 5 eV. The sphere's plasmon needs ε₁ near −3.5 and a small ε₂.", "From 0.69 eV to 0.94 eV the crystal is hyperbolic: ε₁ is negative for one polarisation and positive for another, and in both larger in size than ε₂. The loss matters least at 0.84 eV, where ε is −19 + 16i across c and 19 + 8.3i along c. Its lower end is set by the negative ε₁, and just beyond it ε is −31 + 31i across c. Its upper end is set by the negative ε₁, and just beyond it ε is −9.8 + 10i across c.", "The remaining notes are on the crystal's structure and ground state.", "The crystal lies 8 meV per atom above another structure of this formula, one built by analogy with a form of BaLaPd₂Sb₂, in space group P-3m1."]}, "run_times": {"this_property": ["r²SCAN+rVV10 single point with independent-particle optics (12 atoms, 300 k-points, 229 bands, k·p interpolation between the k-points): 3.7 min on 4 vCPUs (Intel Xeon)."]}}